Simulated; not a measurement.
{"material": "β-Ga₂O₃/β-In₀.₂₅Ga₁.₇₅O₃ on β-In₀.₂₅Ga₁.₇₅O₃(−201)", "family": "junctions of β-Ga₂O₃'s alloys", "design": {"substrate": "beta-In0.25Ga1.75O3", "face": "-201", "first": "beta-Ga2O3", "second": "beta-In0.25Ga1.75O3"}, "junction": "β-Ga₂O₃/β-In₀.₂₅Ga₁.₇₅O₃ on β-In₀.₂₅Ga₁.₇₅O₃(−201)", "structure": "β-gallia", "substrate": "β-In₀.₂₅Ga₁.₇₅O₃", "face": "(−201)", "method": {"program": "dft", "version": "0.2.0 for most permittivities and relaxations of superlattices", "settings": "PAW at 520 eV. Each layer is relaxed in r²SCAN as a strained bulk crystal. Its band edges are those of a dielectric-dependent hybrid, which is PBE0 with its share of exact exchange set once to the inverse of the layer's electronic permittivity in r²SCAN. r²SCAN adds the shifts from a finer k-mesh and from spin–orbit coupling. The potentials at the atoms of an r²SCAN superlattice line up the two layers, whose middles are held while the interfaces relax, and the barriers are the mean of its two interfaces'."}, "check_against_measurements": {"summary": "The barrier for electrons was compared with 10 measured junctions of β-(Al,Ga)₂O₃ on β-Ga₂O₃ (Bhuiyan et al., 2020, 2021 and 2023; Wakabayashi et al., 2018), each a valence offset from photoemission plus measured gaps, with up to 52% Al, which was rounded to eighths. Its mean error was 0.07 eV in a value and 0.12 eV in a change between two junctions, but nine of the ten come from one laboratory and are uncertain by 0.15 to 0.2 eV, and four are on (100), which isn't offered here since its calculated value depends by up to 0.2 eV on where the alloy's cell is cut. The barrier for holes, on which the type of alignment rests, failed its check, and the face's effect, alloys with In or more Al, other substrates and the gaps are unchecked.", "properties": {"barrier for electrons": {"bar": "met", "least_change_taken_as_resolved": "0.2 eV"}}, "failed": {"barrier for holes": "an error in a change of 0.133 eV, against a bar of 0.06 and 0.125 for predicting no change"}}, "warnings": "An alloy is one small ordered cell, the interfaces are undoped, and the atoms don't vibrate. Whether a layer could be grown, or would relax its strain, separate or take another structure, is untested.", "definitions": "The barrier for electrons is the second layer's conduction edge less the first's, and that for holes is the first's valence edge less the second's. Of the four methods, the last is the result, and the only one that the check against measurements speaks of. The substrate only sets the lattice in the plane. Strain is positive under tension, against a lattice that in an alloy is interpolated linearly between calculated ones.", "barriers_from_the_first_layer_into_the_second_eV": {"r²SCAN": {"electrons": 0.022, "holes": -0.058}, "HSE06": {"electrons": 0.011, "holes": -0.057}, "dielectric-dependent hybrid": {"electrons": 0.011, "holes": -0.057}, "that hybrid with spin–orbit coupling": {"electrons": 0.011, "holes": -0.057}}, "calculated_alignment": "between straddling and staggered, as one barrier is under 0.1 eV", "layers": [{"material": "β-Ga₂O₃", "is_an_ordered_model_of_an_alloy": false, "strains_along_the_cell_vectors_in_the_plane_percent": [1.76, 1.55], "principal_strains_in_the_plane_percent": [1.55, 1.76], "strain_along_the_growth_percent": -1.29, "mean_bonds_A": {"Ga–O": 2.013, "Ga–O in tetrahedra": 1.853}, "electronic_permittivity_r2scan": 3.81, "share_of_exact_exchange": 0.262, "orbitals_of_the_edges_r2scan": {"valence": {"O 2p": 0.985, "Ga 3d": 0.011}, "conduction": {"O 2s": 0.313, "O 2p": 0.01, "Ga 4s": 0.669, "Ga 4p": 0.008}}, "gap_eV": {"r²SCAN": 2.819, "HSE06": 3.961, "dielectric-dependent hybrid": 4.802, "that hybrid with spin–orbit coupling": 4.803}, "structure_before_relaxing_A": {"symbols": ["O", "O", "O", "O", "O", "O", "O", "O", "O", "O", "O", "O", "Ga", "Ga", "Ga", "Ga", "Ga", "Ga", "Ga", "Ga"], "cell": [[14.995654, 0.0, 0.0], [0.0, 3.086, 0.0], [3.393107, 0.0, 4.644828]], "positions": [[3.330552, 0.0, 1.007928], [10.828379, 1.543, 1.007928], [13.267854, 0.0, 1.021862], [5.770027, 1.543, 1.021862], [8.337018, 0.0, 1.230879], [15.834844, 1.543, 1.230879], [10.051743, 0.0, 3.413949], [2.553916, 1.543, 3.413949], [5.120906, 0.0, 3.622966], [12.618733, 1.543, 3.622966], [15.058208, 0.0, 3.636901], [7.560381, 1.543, 3.636901], [5.118881, 0.0, 0.027869], [12.616708, 1.543, 0.027869], [13.269879, 0.0, 4.616959], [5.772053, 1.543, 4.616959], [14.952391, 0.0, 1.788259], [7.454564, 1.543, 1.788259], [3.436369, 0.0, 2.856569], [10.934196, 1.543, 2.856569]]}, "structure_after_relaxing_A": {"symbols": ["O", "O", "O", "O", "O", "O", "O", "O", "O", "O", "O", "O", "Ga", "Ga", "Ga", "Ga", "Ga", "Ga", "Ga", "Ga"], "cell": [[14.995654, 0.0, 0.0], [0.0, 3.086, 0.0], [3.475483, 0.0, 4.630148]], "positions": [[3.365695, 0.0, 1.008698], [10.863522, 1.543, 1.008698], [13.313495, 0.0, 0.99753], [5.815668, 1.543, 0.99753], [8.360645, 0.0, 1.215823], [15.858472, 1.543, 1.215823], [10.110492, 0.0, 3.414325], [2.612665, 1.543, 3.414325], [5.157642, 0.0, 3.632618], [12.655469, 1.543, 3.632618], [15.105442, 0.0, 3.62145], [7.607615, 1.543, 3.62145], [5.119577, 0.0, 0.018166], [12.617404, 1.543, 0.018166], [13.351559, 0.0, 4.611982], [5.853733, 1.543, 4.611982], [14.993306, 0.0, 1.753354], [7.49548, 1.543, 1.753354], [3.47783, 0.0, 2.876794], [10.975657, 1.543, 2.876794]]}}, {"material": "β-In₀.₂₅Ga₁.₇₅O₃", "is_an_ordered_model_of_an_alloy": true, "strains_along_the_cell_vectors_in_the_plane_percent": [0.0, 0.0], "principal_strains_in_the_plane_percent": [-0.0, 0.0], "strain_along_the_growth_percent": 0.03, "mean_bonds_A": {"In–O": 2.142, "Ga–O": 2.011, "Ga–O in tetrahedra": 1.848}, "electronic_permittivity_r2scan": 3.82, "share_of_exact_exchange": 0.262, "orbitals_of_the_edges_r2scan": {"valence": {"O 2p": 0.982, "Ga 4p": 0.007, "Ga 3d": 0.006}, "conduction": {"O 2s": 0.308, "O 2p": 0.014, "In 5s": 0.106, "Ga 4s": 0.559, "Ga 4p": 0.011}}, "gap_eV": {"r²SCAN": 2.783, "HSE06": 3.915, "dielectric-dependent hybrid": 4.756, "that hybrid with spin–orbit coupling": 4.757}, "structure_before_relaxing_A": {"symbols": ["O", "O", "O", "O", "O", "O", "O", "O", "O", "O", "O", "O", "In", "Ga", "Ga", "Ga", "Ga", "Ga", "Ga", "Ga"], "cell": [[14.995654, 0.0, 0.0], [0.0, 3.086, 0.0], [3.46135, 0.0, 4.729733]], "positions": [[3.345361, 0.0, 1.026352], [10.843188, 1.543, 1.026352], [13.282868, 0.0, 1.040541], [5.785041, 1.543, 1.040541], [8.355102, 0.0, 1.253379], [15.852929, 1.543, 1.253379], [10.101902, 0.0, 3.476354], [2.604075, 1.543, 3.476354], [5.174136, 0.0, 3.689192], [12.671963, 1.543, 3.689192], [15.111643, 0.0, 3.703381], [7.613816, 1.543, 3.703381], [5.11929, 0.0, 0.028378], [12.617117, 1.543, 0.028378], [13.337713, 0.0, 4.701355], [5.839886, 1.543, 4.701355], [14.978665, 0.0, 1.820947], [7.480838, 1.543, 1.820947], [3.478339, 0.0, 2.908786], [10.976166, 1.543, 2.908786]]}, "structure_after_relaxing_A": {"symbols": ["O", "O", "O", "O", "O", "O", "O", "O", "O", "O", "O", "O", "In", "Ga", "Ga", "Ga", "Ga", "Ga", "Ga", "Ga"], "cell": [[14.995654, 0.0, 0.0], [0.0, 3.086, 0.0], [3.481851, 0.0, 4.731256]], "positions": [[3.206685, -0.0, 1.059394], [10.903146, 1.543, 0.997963], [13.280183, -0.0, 1.02944], [5.880425, 1.543, 1.167697], [8.443379, 0.0, 1.260191], [15.778235, 1.543, 1.264427], [10.295207, 0.0, 3.406928], [2.577216, 1.543, 3.489884], [5.056504, -0.0, 3.746156], [12.752542, 1.543, 3.714278], [15.132689, -0.0, 3.696684], [7.507068, 1.543, 3.657412], [5.129507, -0.0, -0.009239], [12.626587, 1.543, 0.000212], [13.410438, 0.0, 4.715072], [5.731563, 1.543, 4.720733], [14.944267, -0.0, 1.82943], [7.576245, 1.543, 1.7968], [3.408294, -0.0, 2.919248], [11.134867, 1.543, 2.84985]]}}], "superlattice": {"thicknesses_A": {"β-Ga₂O₃": 13.9, "β-In₀.₂₅Ga₁.₇₅O₃": 14.2}, "atoms_held": [1, 4, 7, 10, 13, 16, 19, 22, 25, 28, 31, 34, 37, 40, 43, 46, 49, 52, 55, 58, 61, 64, 67, 70, 73, 76, 79, 82, 85, 88, 91, 94, 97, 100, 103, 106, 109, 112, 115, 118], "structure_before_relaxing_A": {"symbols": ["O", "O", "O", "O", "O", "O", "O", "O", "O", "O", "O", "O", "O", "O", "O", "O", "O", "O", "O", "O", "O", "O", "O", "O", "O", "O", "O", "O", "O", "O", "O", "O", "O", "O", "O", "O", "Ga", "Ga", "Ga", "Ga", "Ga", "Ga", "Ga", "Ga", "Ga", "Ga", "Ga", "Ga", "Ga", "Ga", "Ga", "Ga", "Ga", "Ga", "Ga", "Ga", "Ga", "Ga", "Ga", "Ga", "O", "O", "O", "O", "O", "O", "O", "O", "O", "O", "O", "O", "O", "O", "O", "O", "O", "O", "O", "O", "O", "O", "O", "O", "O", "O", "O", "O", "O", "O", "O", "O", "O", "O", "O", "O", "In", "In", "In", "Ga", "Ga", "Ga", "Ga", "Ga", "Ga", "Ga", "Ga", "Ga", "Ga", "Ga", "Ga", "Ga", "Ga", "Ga", "Ga", "Ga", "Ga", "Ga", "Ga", "Ga"], "cell": [[14.995654, 0.0, 0.0], [0.0, 3.086, 0.0], [5.876348, 0.0, 28.084212]], "positions": [[3.365695, 0.0, 1.008698], [6.841178, 0.0, 5.638846], [10.316661, 0.0, 10.268994], [10.863522, 1.543, 1.008698], [14.339005, 1.543, 5.638846], [2.818834, 1.543, 10.268994], [13.313495, 0.0, 0.99753], [1.793324, 0.0, 5.627678], [5.268807, 0.0, 10.257826], [5.815668, 1.543, 0.99753], [9.291151, 1.543, 5.627678], [12.766634, 1.543, 10.257826], [8.360645, 0.0, 1.215823], [11.836128, 0.0, 5.845971], [15.311611, 0.0, 10.476119], [0.862818, 1.543, 1.215823], [4.338301, 1.543, 5.845971], [7.813784, 1.543, 10.476119], [10.110492, 0.0, 3.414325], [13.585975, 0.0, 8.044473], [17.061458, 0.0, 12.674621], [2.612665, 1.543, 3.414325], [6.088148, 1.543, 8.044473], [9.563631, 1.543, 12.674621], [5.157642, 0.0, 3.632618], [8.633125, 0.0, 8.262766], [12.108608, 0.0, 12.892914], [12.655469, 1.543, 3.632618], [16.130952, 1.543, 8.262766], [4.610781, 1.543, 12.892914], [15.105442, 0.0, 3.62145], [3.585271, 0.0, 8.251598], [7.060754, 0.0, 12.881746], [7.607615, 1.543, 3.62145], [11.083098, 1.543, 8.251598], [14.558581, 1.543, 12.881746], [5.119577, 0.0, 0.018166], [8.59506, 0.0, 4.648314], [12.070543, 0.0, 9.278462], [12.617404, 1.543, 0.018166], [1.097233, 1.543, 4.648314], [4.572716, 1.543, 9.278462], [13.351559, 0.0, 4.611982], [16.827042, 0.0, 9.24213], [5.306871, 0.0, 13.872278], [5.853733, 1.543, 4.611982], [9.329216, 1.543, 9.24213], [12.804699, 1.543, 13.872278], [14.993306, 0.0, 1.753354], [3.473135, 0.0, 6.383502], [6.948618, 0.0, 11.01365], [7.49548, 1.543, 1.753354], [10.970963, 1.543, 6.383502], [14.446446, 1.543, 11.01365], [3.47783, 0.0, 2.876794], [6.953313, 0.0, 7.506942], [10.428796, 0.0, 12.13709], [10.975657, 1.543, 2.876794], [14.45114, 1.543, 7.506942], [2.930969, 1.543, 12.13709], [13.633134, 0.0, 14.949838], [17.114985, 0.0, 19.681094], [5.601182, 0.0, 24.41235], [6.333941, 1.543, 14.888407], [9.815792, 1.543, 19.619663], [13.297643, 1.543, 24.350919], [8.710978, 0.0, 14.919884], [12.192829, 0.0, 19.65114], [15.67468, 0.0, 24.382396], [16.306874, 1.543, 15.058141], [4.793071, 1.543, 19.789397], [8.274922, 1.543, 24.520653], [3.874174, 0.0, 15.150635], [7.356025, 0.0, 19.881891], [10.837876, 0.0, 24.613147], [11.20903, 1.543, 15.154871], [14.690881, 1.543, 19.886127], [18.172732, 1.543, 24.617383], [5.726002, 0.0, 17.297372], [9.207853, 0.0, 22.028628], [12.689704, 0.0, 26.759884], [13.003665, 1.543, 17.380328], [16.485516, 1.543, 22.111584], [19.967367, 1.543, 26.84284], [15.482953, 0.0, 17.6366], [18.964804, 0.0, 22.367856], [7.451001, 0.0, 27.099112], [8.183337, 1.543, 17.604722], [11.665188, 1.543, 22.335978], [15.147039, 1.543, 27.067234], [10.563484, 0.0, 17.587128], [14.045335, 0.0, 22.318384], [17.527186, 0.0, 27.04964], [17.933517, 1.543, 17.547856], [6.419714, 1.543, 22.279112], [9.901565, 1.543, 27.010368], [15.555956, 0.0, 13.881205], [4.042153, 0.0, 18.612461], [7.524004, 0.0, 23.343717], [8.057382, 1.543, 13.890656], [11.539233, 1.543, 18.621912], [15.021084, 1.543, 23.353168], [8.841233, 0.0, 18.605516], [12.323084, 0.0, 23.336772], [15.804935, 0.0, 28.068028], [16.158012, 1.543, 18.611177], [19.639863, 1.543, 23.342433], [8.12606, 1.543, 28.073689], [10.375062, 0.0, 15.719874], [13.856913, 0.0, 20.45113], [17.338764, 0.0, 25.182386], [18.002694, 1.543, 15.687244], [6.488891, 1.543, 20.4185], [9.970742, 1.543, 25.149756], [13.834743, 0.0, 16.809692], [17.316594, 0.0, 21.540948], [5.802791, 0.0, 26.272204], [6.565662, 1.543, 16.740294], [10.047513, 1.543, 21.47155], [13.529364, 1.543, 26.202806]]}, "structure_after_relaxing_A": {"symbols": ["O", "O", "O", "O", "O", "O", "O", "O", "O", "O", "O", "O", "O", "O", "O", "O", "O", "O", "O", "O", "O", "O", "O", "O", "O", "O", "O", "O", "O", "O", "O", "O", "O", "O", "O", "O", "Ga", "Ga", "Ga", "Ga", "Ga", "Ga", "Ga", "Ga", "Ga", "Ga", "Ga", "Ga", "Ga", "Ga", "Ga", "Ga", "Ga", "Ga", "Ga", "Ga", "Ga", "Ga", "Ga", "Ga", "O", "O", "O", "O", "O", "O", "O", "O", "O", "O", "O", "O", "O", "O", "O", "O", "O", "O", "O", "O", "O", "O", "O", "O", "O", "O", "O", "O", "O", "O", "O", "O", "O", "O", "O", "O", "In", "In", "In", "Ga", "Ga", "Ga", "Ga", "Ga", "Ga", "Ga", "Ga", "Ga", "Ga", "Ga", "Ga", "Ga", "Ga", "Ga", "Ga", "Ga", "Ga", "Ga", "Ga", "Ga"], "cell": [[14.995654, 0.0, 0.0], [0.0, 3.086, 0.0], [5.876348, 0.0, 28.084212]], "positions": [[3.358019, -0.0, 0.973343], [6.841178, 0.0, 5.638846], [10.307586, -0.0, 10.265703], [10.850843, 1.543, 0.992597], [14.339005, 1.543, 5.638846], [2.833417, 1.543, 10.23527], [13.299272, -0.0, 0.98272], [1.793324, 0.0, 5.627678], [5.259111, -0.0, 10.269108], [5.821554, 1.543, 0.976509], [9.291151, 1.543, 5.627678], [12.744134, 1.543, 10.241547], [8.359966, -0.0, 1.200372], [11.836128, 0.0, 5.845971], [15.317716, 0.0, 10.499139], [0.857388, 1.543, 1.203963], [4.338301, 1.543, 5.845971], [7.806194, 1.543, 10.469419], [10.107004, -0.0, 3.409166], [13.585975, 0.0, 8.044473], [17.239731, 0.0, 12.618798], [2.610884, 1.543, 3.404621], [6.088148, 1.543, 8.044473], [9.54993, 1.543, 12.671675], [5.145296, -0.0, 3.622895], [8.633125, 0.0, 8.262766], [12.043896, -0.0, 12.9341], [12.645354, 1.543, 3.630142], [16.130952, 1.543, 8.262766], [4.712925, 1.543, 12.910343], [15.099895, -0.0, 3.613022], [3.585271, 0.0, 8.251598], [7.104583, 0.0, 12.883996], [7.603476, 1.543, 3.613792], [11.083098, 1.543, 8.251598], [14.424123, 1.543, 12.842375], [5.126187, 0.0, -0.006114], [8.59506, 0.0, 4.648314], [12.056144, -0.0, 9.260931], [12.600795, 1.543, -0.001685], [1.097233, 1.543, 4.648314], [4.575742, 1.543, 9.256424], [13.349543, -0.0, 4.598942], [16.827042, 0.0, 9.24213], [5.373753, 0.0, 13.904438], [5.845647, 1.543, 4.596386], [9.329216, 1.543, 9.24213], [12.696002, 1.543, 13.930133], [14.985702, -0.0, 1.734138], [3.473135, 0.0, 6.383502], [6.945986, -0.0, 11.020851], [7.496743, 1.543, 1.74057], [10.970963, 1.543, 6.383502], [14.416307, 1.543, 10.980971], [3.46691, -0.0, 2.84426], [6.953313, 0.0, 7.506942], [10.401483, -0.0, 12.130969], [10.968857, 1.543, 2.859766], [14.45114, 1.543, 7.506942], [3.082444, 1.543, 12.079102], [13.639671, 0.0, 14.983742], [17.114985, 0.0, 19.681094], [5.609418, 0.0, 24.415829], [6.348323, 1.543, 14.907702], [9.815792, 1.543, 19.619663], [13.283549, 1.543, 24.385788], [8.724841, 0.0, 14.93455], [12.192829, 0.0, 19.65114], [15.684621, 0.0, 24.369002], [16.302768, 1.543, 15.069075], [4.793071, 1.543, 19.789397], [8.300151, 1.543, 24.53819], [3.877651, 0.0, 15.168933], [7.356025, 0.0, 19.881891], [10.833839, -0.0, 24.593595], [11.21214, 1.543, 15.169387], [14.690881, 1.543, 19.886127], [18.179997, 1.543, 24.624185], [5.731044, 0.0, 17.306646], [9.207853, 0.0, 22.028628], [12.5186, -0.0, 26.820107], [13.00591, 1.543, 17.390056], [16.485516, 1.543, 22.111584], [19.975385, 1.543, 26.844548], [15.494903, 0.0, 17.645144], [18.964804, 0.0, 22.367856], [7.507175, 0.0, 27.063409], [8.194944, 1.543, 17.607506], [11.665188, 1.543, 22.335978], [15.049882, 1.543, 27.051641], [10.56881, 0.0, 17.596518], [14.045335, 0.0, 22.318384], [17.482359, -0.0, 27.048377], [17.934647, 1.543, 17.553711], [6.419714, 1.543, 22.279112], [10.027554, 1.543, 27.049735], [15.544997, -0.0, 13.896746], [4.042153, 0.0, 18.612461], [7.536631, 0.0, 23.361351], [8.073722, 1.543, 13.912192], [11.539233, 1.543, 18.621912], [15.018872, 1.543, 23.373035], [8.843894, 0.0, 18.618439], [12.323084, 0.0, 23.336772], [15.739856, -0.0, 28.038858], [16.16569, 1.543, 18.624952], [19.639863, 1.543, 23.342433], [8.230939, 1.543, 28.014025], [10.381368, 0.0, 15.739817], [13.856913, 0.0, 20.45113], [17.339777, 0.0, 25.175811], [17.999629, 1.543, 15.696412], [6.488891, 1.543, 20.4185], [10.001685, 1.543, 25.180583], [13.845354, 0.0, 16.840063], [17.316594, 0.0, 21.540948], [5.824091, 0.0, 26.279076], [6.572595, 1.543, 16.75985], [10.047513, 1.543, 21.47155], [13.383861, 1.543, 26.261427]]}}, "run_times": ["r²SCAN relaxation of a strained layer in the DFT code, 2 runs (20 atoms): 34 to 70 s each on 16 vCPUs (Intel Xeon).", "r²SCAN bands and permittivity of a strained layer in the DFT code, 2 runs (20 atoms): 94 to 109 s each on 16 vCPUs (Intel Xeon).", "r²SCAN, HSE06, dielectric-dependent hybrid and spin–orbit levels of a strained layer in the DFT code, 2 runs (20 atoms): 33 to 138 s each on 16 vCPUs (AMD EPYC, Intel Xeon).", "r²SCAN relaxation of the superlattice (120 atoms): 71 s on 16 vCPUs (AMD EPYC)."]}